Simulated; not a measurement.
{"formula": "Cs2TiI2Br4", "space_group": "I4/mmm", "property": "band gap", "method": {"name": "HSE06, without phonons or spin–orbit coupling, but for the values that name the coupling", "program": "dft", "known_error": "We have no test on such crystals, and in our tests on other compounds of early transition metals HSE06 was usually wider than the measured gap, mostly an edge of absorption, by 0.4 to 1.0 eV."}, "notes": ["The change that spin–orbit coupling makes to the gap is from HSE06 made self-consistent with it.", "Coordinates of k are in the reciprocal axes of the conventional cell."], "values": {"band_gap_eV": 2.11, "gap_type": "indirect", "valence_top_at": "Γ", "conduction_bottom_at": "zone-boundary point k = (0.5, 0.5, 0)", "least_direct_gap_eV": 2.17, "least_direct_gap_at": "Γ", "band_gap_with_spin_orbit_eV": 1.89, "least_direct_gap_with_spin_orbit_eV": 1.94}, "measured": ["Measured on Cs2TiI2Br4 (phase not stated): band gap 1.38 eV.", "Measured on Cs2TiBr4I2 (alloy, Fm-3m): optical gap 1.13 eV (indirect optical onset)."], "structure": {"cell": {"a": 7.8, "c": 10.711}, "sites": [["Cs", "4d", 0, 0.5, 0.25], ["Ti", "2a", 0, 0, 0], ["I", "4e", 0, 0, 0.2591], ["Br", "8h", 0.2276, 0.2276, 0]], "relaxed_in": "r²SCAN+rVV10", "starting_structure": "a calculated one from the Alexandria database"}, "ground_state": {"method": "r²SCAN+rVV10", "program": "dft", "energy_above_hull_meV_per_atom": 6, "band_gap_eV": 1.28, "band_gap_with_spin_orbit_eV": 1.08, "magnetic_order": "none"}, "run_times": {"this_property": ["HSE06 single point with band energies (9 atoms, 75 k-points, bands at 6 k-points): 37 s on 16 vCPUs (Intel Xeon).", "HSE06 single point (9 atoms, 16 k-points): 7 s on 16 vCPUs (AMD EPYC).", "HSE06+SOC single point (9 atoms, 16 k-points): 49 s on 16 vCPUs (Intel Xeon).", "Together these used 25 vCPU-minutes."]}}